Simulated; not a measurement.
{"formula": "CsAgHfSe3", "space_group": "P2_1/m", "property": "orbital make-up of the electronic states", "method": {"name": "r²SCAN+rVV10, with Löwdin's projections of the states", "program": "our DFT code", "known_error": "In our tests on 61 crystals, our DFT code and VASP agreed within 0.05 eV on a centre and 1 point on a share nine times in ten, but another choice of orbitals often changes a share by 10 to 60% of itself, and typically moves a centre by 0.1 eV, or by 0.3 for an early metal's d and 0.7 for a metal's p."}, "notes": ["Our DFT code projects the states on free atoms' orbitals, made orthogonal by Löwdin's method, and our own script averages over energy, so counts and shares are approximate.", "A shell's centre is the mean energy of the middle 80% of its filled states, over all its element's atoms, and its marks are the means around their 10% and 90% points. Its count includes its share of the bonds, so a formally empty shell has one too.", "Energies are from the valence-band top, and states are counted down to −12 eV, or −17 for Cs 5p, Hf 5d and Se 4p. A shell may have gaps between its marks, so its centre is a mean and needn't be a level. Weight in a distant band can pull a mark far out, and the centre too.", "The shares of the highest filled and the lowest empty state are means over any states that are degenerate with them. Those within 0.3 eV can differ, since a flatter band nearby can outweigh that state.", "The rest of the states lies in shells that aren't named, such as most elements' outer s, or in no orbital, as between the atoms. Most metals' empty p shells aren't projected on, so their neighbours' counts and shares take in part of that weight.", "The empty d shell of Cs isn't projected on, so the other atoms' shares take in part of that weight.", "These states are calculated without spin–orbit coupling, which would split Cs 5p, Hf 5d and Se 4p.", "The remaining notes are on the crystal's structure and ground state.", "r²SCAN+rVV10 puts Cu's and Ag's filled d levels too high, so such a compound's gap is typically 0.6 to 1.1 eV too narrow, and can close."], "values": {"filled_shells": {"Cs 5p": {"electrons_per_atom": 6.0, "centre_eV": -8.78, "lower_mark_eV": -9.2, "upper_mark_eV": -8.4}, "Ag 4d": {"electrons_per_atom": 9.8, "centre_eV": -4.23, "lower_mark_eV": -5.2, "upper_mark_eV": -2.2}, "Hf 5d": {"electrons_per_atom": 2.6, "centre_eV": null, "lower_mark_eV": null, "upper_mark_eV": -1.6}, "Se 4p": {"electrons_per_atom": 4.8, "centre_eV": -2.73, "lower_mark_eV": -4.8, "upper_mark_eV": -1.0}}, "shares_within_0.3_eV_of_the_valence_band_top_percent": {"Se 4p": 73, "Ag 4d": 15, "Hf 5d": 9, "the rest": 2}, "shares_within_0.3_eV_of_the_conduction_band_bottom_percent": {"Hf 5d": 75, "Se 4p": 11, "Ag 4d": 1, "the rest": 14}, "shares_of_the_highest_filled_state_percent": {"Se 4p": 77, "Ag 4d": 14, "Hf 5d": 8, "the rest": 1}, "shares_of_the_lowest_empty_state_percent": {"Hf 5d": 75, "Se 4p": 8, "the rest": 16}}, "structure": {"cell": {"a": 8.996, "b": 3.972, "c": 10.256, "beta": 113.09}, "sites": [["Cs", "2e", 0.2446, 0.25, 0.2743], ["Ag", "2e", 0.0696, 0.25, 0.6046], ["Hf", "2e", 0.6866, 0.25, 0.1564], ["Se", "2e", 0.1245, 0.25, 0.8739], ["Se", "2e", 0.5297, 0.25, 0.8683], ["Se", "2e", 0.7449, 0.25, 0.4271]], "relaxed_in": "r²SCAN+rVV10", "starting_structure": "a calculated one, made by putting other elements into a structure from the Materials Project or the Crystallography Open Database and relaxing it with the learned potential PET-OMat"}, "ground_state": {"method": "r²SCAN+rVV10", "program": "our DFT code", "energy_above_hull_meV_per_atom": 0, "magnetic_order": "none"}, "notes_on_the_results": {"notes": ["Part of Hf 5d lies far down, among the s bands, which pull its lower mark down to −10.6 eV, and can pull its centre too, which comes out at −3.67 eV, so neither is given as a value.", "The highest energy at which Cs 5p holds most of the states is −8.31 eV, and the next band begins 2.70 eV above that."]}, "run_times": {"this_property": ["Our DFT code, r²SCAN+rVV10 single point with density of states (12 atoms, 96 k-points, 588-point k-mesh for the density of states): 53 s on 16 vCPUs (Intel Xeon)."]}}